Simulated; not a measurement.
{"material": "amorphous Hf₆₇Y₁₉Zr₁₄ oxynitride with 47% N", "nominal_atomic_percent": {"Hf": 26.35, "N": 28.51, "O": 32.15, "Y": 7.47, "Zr": 5.51}, "how_its_cells_were_made": "The learned potential PET-MAD-S 1.6 cooled 6 melts of about 101 atoms (starting temperature 4400 to 4500 K) at 97 to 300 K/ps, with its pressure corrected to DFT's, to 45% of their starting temperature, and then to 300 K in a few ps. VASP, in r²SCAN+rVV10 without spin, then relaxed each glass's atoms and volume at 0 K. Springs kept the hot anions from pairing. So fast a quench leaves more disorder than a real glass has, and the composition may really crystallise or unmix.", "cell": "Number 5 of 6. One cell's values scatter about the glass's.", "atoms_in_the_cell": {"Hf": 26, "N": 28, "O": 32, "Y": 8, "Zr": 5}, "structure": {"method": "A learned potential's quench, last relaxed in r²SCAN+rVV10 by our DFT code.", "cubic_cell_side_angstrom": 10.954, "positions_angstrom": {"Hf": [[2.71, 4.48, 3.77], [3.98, 4.1, 0.8], [6.27, 4.82, 3.5], [0.86, 9.25, 3.44], [0.32, 6.65, 1.48], [0.06, 0.49, 1.14], [3.13, 1.14, 2.77], [10.72, 8.84, 9.98], [2.35, 5.95, 9.46], [0.62, 3.52, 1.23], [6.54, 8.14, 4.92], [4.07, 2.64, 8.29], [4.21, 5.34, 6.57], [2.16, 10.48, 8.63], [4.52, 8.36, 7.78], [5.77, 9.52, 10.77], [8.78, 2.64, 3.55], [3.89, 10.36, 5.29], [9.89, 8.65, 6.93], [9.67, 5.74, 9.56], [8.23, 4.15, 0.86], [8.97, 3.35, 6.54], [1.11, 3.06, 9.02], [2.57, 9.03, 0.57], [1.03, 1.66, 5.97], [6.31, 1.68, 0.4]], "N": [[2.12, 1.47, 7.96], [0.48, 5.12, 8.67], [3.0, 6.96, 7.79], [5.46, 3.99, 7.56], [0.23, 2.04, 10.53], [1.34, 7.43, 10.62], [7.61, 5.43, 10.31], [7.95, 2.58, 10.48], [10.15, 10.31, 2.66], [8.59, 4.83, 7.93], [0.1, 9.44, 5.38], [4.48, 8.49, 1.18], [5.99, 4.26, 1.46], [2.67, 3.02, 2.2], [5.51, 6.99, 6.52], [10.33, 2.28, 2.2], [0.6, 9.24, 8.11], [2.72, 8.74, 4.51], [9.57, 10.43, 10.81], [3.12, 9.66, 7.03], [1.93, 10.62, 1.98], [4.63, 4.26, 4.72], [10.24, 4.98, 0.49], [8.29, 7.63, 5.9], [6.06, 6.81, 3.38], [7.65, 3.9, 5.02], [2.76, 4.18, 7.82], [7.73, 2.12, 7.66]], "O": [[6.99, 10.7, 1.08], [0.97, 5.08, 2.66], [8.49, 4.72, 2.84], [7.16, 8.26, 0.48], [10.68, 2.54, 7.59], [4.71, 0.94, 1.54], [4.16, 5.73, 10.5], [4.85, 1.21, 7.07], [5.07, 9.37, 3.86], [7.71, 9.39, 3.57], [9.38, 7.64, 8.79], [3.7, 5.64, 2.34], [1.73, 3.33, 5.29], [10.38, 4.5, 5.49], [2.15, 4.07, 10.64], [6.18, 8.52, 8.98], [1.24, 10.26, 10.49], [8.77, 10.31, 7.15], [1.96, 7.86, 2.17], [6.12, 0.35, 9.76], [10.55, 7.52, 3.18], [5.69, 9.63, 6.29], [4.65, 1.09, 4.24], [7.39, 2.15, 2.21], [2.45, 5.93, 5.32], [3.74, 9.54, 9.73], [7.54, 1.15, 4.63], [4.83, 2.79, 10.22], [10.08, 1.76, 5.13], [0.09, 6.9, 6.33], [9.79, 7.79, 0.61], [2.19, 0.61, 4.71]], "Y": [[9.45, 6.16, 4.53], [6.71, 0.05, 7.68], [9.2, 10.62, 4.75], [9.36, 1.26, 9.31], [6.3, 0.15, 3.12], [7.34, 6.8, 7.82], [5.94, 6.49, 0.67], [5.92, 2.55, 5.65]], "Zr": [[8.66, 9.34, 1.47], [3.98, 7.71, 3.04], [1.79, 8.17, 6.26], [1.01, 5.05, 6.61], [7.08, 3.73, 8.89]]}}, "density": {"method": "The volume that VASP's r²SCAN+rVV10 gave after the learned potential's quench.", "known_error": "It was 4% from the measured density (root mean square) in 45 oxide glasses and dense films.", "g_per_cm3": 8.48}, "thermal_conductivity": {"method": "Calculated by the harmonic theory of Allen and Feldman, in r²SCAN+rVV10 without spin, by our plane-wave PAW DFT code. That relaxed the cell's atoms again at its volume, to 0.003 eV/Å, and found its force constants by perturbation theory, at 500 eV and Γ. They were interpolated to 4×4×4 wavevectors, with the long-ranged forces of the Born charges. A mode's diffusivity sums its couplings to the others by the heat flux, and we gave that sum's delta function a Gaussian's standard deviation of 1.1 meV, which is four spacings of the lower half of the modes. The modes have Bose–Einstein statistics, and the structure is frozen at every temperature. Anharmonicity, the long free paths of sound waves, any electrons' heat and a film's interfaces are left out.", "known_error": "It usually reads low, and it failed its check on films. For about 55 bulk oxide glasses at room temperature, it gave a median 0.8 of the measured value, and 0.65 to 1.1 for eight in ten. About a quarter of those were measured as diffusivities, which we multiplied by our own heat capacities. For 19 oxide and nitride films the median was 0.8 too, but that range was 0.5 to 1.6, and it predicted the changes between one laboratory's films no better than assuming none. In–Zn and In–Ga–Zn oxides read 0.45 to 0.75, and no oxide of Hf or Zr could be checked. Other temperatures are nearly unchecked, and the cold values can be much lower still, as Si₃N₄'s was at 100 K.", "at_300_k_w_per_m_k": 0.841, "along_x_y_and_z_at_300_k_w_per_m_k": [0.821, 0.807, 0.896], "by_temperature_w_per_m_k": {"100 K": 0.43, "150 K": 0.583, "200 K": 0.698, "250 K": 0.781, "300 K": 0.841, "400 K": 0.915, "500 K": 0.956, "600 K": 0.981}}, "dielectric_response": {"method": "Perturbation theory in r²SCAN+rVV10 by our DFT code, on a shifted 2×2×2 mesh, with the ions' part from the harmonic modes at Γ. One soft mode can dominate that part in a cell.", "known_error": "These weren't themselves checked against measurements. In 356 oxide cells both constants were a median 2% above those of a method in VASP, whose static constant erred by about 25% against measured oxides. That one was 1.6 to 1.8 times too high for five of nine films with much La or Zr, and only 0.4 to 0.6 of the four highest measured constants, those of Nb₂O₅, SrTa₂O₆, LaLuO₃ and a bismuth borate.", "electronic_dielectric_constant": 5.78, "static_dielectric_constant": 22.0, "mean_born_charges_e": {"Hf": 4.76, "N": -3.3, "O": -2.72, "Y": 3.89, "Zr": 4.87}}, "notes_on_the_results": {"remarks": ["1 of the 6 melts showed Bragg peaks at first, and ended amorphous only when cooled again, faster."]}, "run_times": ["r²SCAN+rVV10 relaxation, perturbation theory with a field and Allen–Feldman sums in our DFT code (99 atoms): 895 s on 16 vCPUs (AMD EPYC)."]}